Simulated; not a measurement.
{"formula": "FeRh2Ir", "space_group": "Cm", "property": "electric field gradients and quadrupole couplings", "method": {"name": "r²SCAN", "program": "dft", "known_error": "These runs use the DFT code's usual PAW data, as the ground state did."}, "notes": ["The gradients are for atoms at rest. Vzz is the tensor's principal value of largest size. A coupling is the size of eQVzz/h, for the isotope's tabulated quadrupole moment Q (Stone, IAEA, INDC(NDS)-0833, 2021). A site's number counts its element's sites in the structure's order.", "Spin–orbit coupling is left out, which can move the gradients at and beside Ir. In our tests it moved some heavy elements' by next to nothing, and Bi's in Bi₂Se₃ by over half.", "The remaining notes are on the crystal's structure and ground state.", "r²SCAN puts the magnetic metals Cr, Fe and Co too low in energy beside many of their compounds, so one that has been made can seem unstable, most of all where that element is among its competing phases.", "r²SCAN can give a metal moments that are too large, or that the real one lacks, and can choose the wrong order."], "caution": "Some of these results are doubtful; see the notes after them.", "values": {"sites": {"Fe": {"Vzz_1e21_V_per_m2": 1.19, "asymmetry": 0.76}, "Rh1": {"Vzz_1e21_V_per_m2": 0.93, "asymmetry": 0.76}, "Rh2": {"Vzz_1e21_V_per_m2": 3.26, "asymmetry": 0.33}, "Ir": {"Vzz_1e21_V_per_m2": -1.69, "asymmetry": 0.82, "isotope": "191Ir", "quadrupole_coupling_size_MHz": 33.3, "highest_NQR_line_MHz": 18.4}}}, "structure": {"cell": {"a": 8.872, "b": 2.695, "c": 4.623, "beta": 101.04}, "sites": [["Fe", "2a", 0, 0, 0], ["Rh", "2a", 0.2526, 0, 0.7588], ["Rh", "2a", 0.4974, 0, 0.4965], ["Ir", "2a", 0.7468, 0, 0.2544]], "relaxed_in": "r²SCAN", "starting_structure": "a calculated one from the Alexandria database"}, "ground_state": {"method": "r²SCAN", "program": "dft", "energy_above_hull_meV_per_atom": 32, "magnetic_order": "antiferromagnetic"}, "notes_on_the_results": {"notes": ["At Ir, a coarser mesh of k-points changes the gradient by 18%.", "By Löwdin's projections in the DFT code, Ir's d orbitals hold 7.92 electrons, and dxy + dx²−y² − (dxz + dyz)/2 − dz² is −0.03, with z along the axis of Vzz. These counts move charge from anions to cations, so they compare only between sites with like neighbours, and to about 0.03 electron. A positive imbalance makes Vzz more positive, but uneven p orbitals, which aren't counted, often outweigh it.", "The gradient at Ir is less sure than the known error says.", "At Fe, Rh1 and Rh2, a coarser mesh of k-points may change the gradient by up to a quarter, or by 0.04 × 10²¹ V/m² where it is small.", "The gradients are those of the magnetic state, whose order, uneven filling of the orbitals or slight distortion can give a site a gradient or an asymmetry that the structure's symmetry forbids. Where it makes a site's atoms differ, the largest is given. Vzz runs from −1.69 to +1.25 at Ir, from −1.16 to +1.19 at Fe and from −0.81 to +0.93 at Rh1. An NQR line leaves out the hyperfine field of that order, which would split it.", "Where the asymmetry is near 1, Vzz's sign and axis say little."]}, "run_times": {"this_property": ["r²SCAN single point with electric field gradients (16 atoms, 840 k-points, spin-polarised): 3.8 min on 16 vCPUs (Intel Xeon).", "r²SCAN single point with electric field gradients on a coarser k-mesh as a check (16 atoms, 432 k-points, spin-polarised): 5.0 min on 16 vCPUs (Intel Xeon).", "r²SCAN single point (16 atoms, 1,080 k-points, spin-polarised): 6.8 min on 16 vCPUs (Intel Xeon).", "Together these used 4.2 vCPU-hours."]}}